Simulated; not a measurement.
{"formula": "K2TlUBr6", "space_group": "C2/m", "property": "magnetic ground state among collinear orders", "method": {"name": "r²SCAN+U (U = 1 eV on uranium)", "program": "dft", "known_error": "On oxides and halides of Ce and uranium we have tested it on only two measured magnets, which are too few to give its error."}, "notes": ["The moments are spins alone, and a site's is that within a sphere whose radius is about 0.4 of its atom's shortest bond.", "The values with spin–orbit coupling rest on a further run, with no atom moved and the spins started along c. All the others leave it out. A small change in an actinide's spin doesn't show that the coupling matters little.", "The moments on uranium are the spins alone, without the orbital moment, which opposes the spin and is usually as large or larger. The real moments on uranium, and their order, may be quite different, or they may vanish.", "In our tests on UO₂, CeO₂ and CeF₃, the gap in r²SCAN+U was about 1 to 3 eV too narrow (against the measured gaps in Chen and Kaltsoyannis, J. Phys. Chem. C 126, 11426, 2022; Lukens et al., Chemical Science, 2023; and Itoh et al., Journal of Luminescence, 2009).", "With spin–orbit coupling a gap in r²SCAN+U is usually too narrow, so it needn't be nearer the real one than the gap without."], "caution": "Some of these results are doubtful; see the notes after them.", "structure": {"cell": {"a": 14.029, "b": 8.33, "c": 8.294, "beta": 124.01}, "sites": [["K", "4i", 0.2486, 0, 0.7117], ["Tl", "2a", 0, 0, 0], ["U", "2d", 0, 0.5, 0.5], ["Br", "4i", 0.2733, 0, 0.1311], ["Br", "8j", 0.0794, 0.2567, 0.3475]], "relaxed_in": "r²SCAN+U (U = 1 eV on uranium)", "starting_structure": "a calculated one from the Alexandria database"}, "values": {"magnetic_order": "ferromagnetic", "kind_of_order_is_decided_in_this_method": false, "net_moment_μB_per_formula_unit": 3.0, "magnetisation_T": 0.087, "site_moments_μB": {"U": 2.77}, "with_spin_orbit": {"sizes_of_spin_moments_μB": {"U": 2.66}, "net_spin_moment_μB_per_formula_unit": 2.9}, "without_it_on_the_same_k_points": {"sizes_of_spin_moments_μB": {"U": 2.77}, "net_spin_moment_μB_per_formula_unit": 3.0}, "list_of_orders": [{"order": "parallel spins", "energy_meV_per_magnetic_atom": 0}, {"order": "spins opposed in all of the U–U pairs at 8.16 Å and none at 8.29 Å", "energy_meV_per_magnetic_atom": 0.0}, {"order": "spins opposed in all of the U–U pairs at 8.16 Å and all at 8.29 Å", "energy_meV_per_magnetic_atom": 0.1}, {"order": "spins opposed in half of the U–U pairs at 8.16 Å and all at 8.29 Å", "energy_meV_per_magnetic_atom": 0.1}]}, "ground_state": {"method": "r²SCAN+U", "program": "dft", "energy_above_hull_meV_per_atom": 56}, "notes_on_the_results": {"notes": ["By their coarse meshes of k-points, the list's energies can be several meV off.", "The magnetic order is undecided, since the lowest states are too close to rank with confidence. One of them has opposed spins and no net moment, and the values are for another. The spins lie 8.2 Å or more apart and hardly couple, so they would be paramagnetic at all but the lowest temperatures.", "This is the lowest state found from seven collinear starts. The list's distances and energies, per U, are from rougher runs with fewer k-points, on the structure relaxed from parallel spins. With the full k-points, and relaxed only where that promised a gain, the best other state lies within 0.1 meV per U of it. The gap depends on the order: in r²SCAN+U and on the same k-points, another state, with opposed spins and no net moment, has a gap that is 0.06 eV wider. In the rougher runs, an opposed order at +0.1 meV per U has a gap in r²SCAN+U that is 0.14 eV wider than parallel spins'. The list leaves out further states, from +0.1 up.", "The electrons with a U may settle in several states, and this is the lowest that a search found in this cell."]}}